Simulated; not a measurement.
{"formula": "C6O2F4", "space_group": "P2_1/c", "property": "effective masses", "method": {"name": "r²SCAN+rVV10 without spin–orbit coupling or phonons, as the bare bands' conductivity masses, averaged over each edge's carriers at 300 K", "program": "The DFT code and BoltzTraP2 26.3.1"}, "notes": ["A carrier's mass is the harmonic mean over directions.", "The distance to the next band is the least at one k-point, among the states within 0.1 eV of the edge.", "Values are capped at 50 mₑ. A heavier mass is only rough, and the interpolation's noise can make it far too light.", "Coordinates of k are in the reciprocal axes of the conventional cell."], "caution": "Some of these results are doubtful; see the notes after them.", "structure": {"cell": {"a": 6.542, "b": 5.161, "c": 8.63, "beta": 109.07}, "sites": [["C", "4e", 0.0569, 0.2234, 0.1048], ["C", "4e", 0.1696, 0.6681, 0.494], ["C", "4e", 0.2228, 0.0386, 0.0931], ["O", "4e", 0.1041, 0.0833, 0.6901], ["F", "4e", 0.3139, 0.6664, 0.9768], ["F", "4e", 0.4237, 0.0916, 0.1819]], "relaxed_in": "r²SCAN+rVV10", "starting_structure": "a measured one from the Crystallography Open Database"}, "values": {"electron_mass_mₑ": 2.6, "electron_masses_by_direction_mₑ": {"along b": 0.89, "at 12° from c": 30, "at 12° from the normal to the bc plane": "over 50"}, "electron_density_of_states_mass_mₑ": 9.9, "effective_density_of_conduction_states_at_300_K_per_cm3": 7.8e+20, "conduction_bottom_at": "zone-boundary point k = (0.5, 0.5, −0.5)", "distance_to_the_next_conduction_band_eV": 0.0, "hole_mass_mₑ": 13, "hole_masses_by_direction_mₑ": {"along a": 8.0, "along b": 9.7, "normal to the ab plane": "over 50"}, "hole_density_of_states_mass_mₑ": 16, "effective_density_of_valence_states_at_300_K_per_cm3": 1.5e+21, "valence_top_at": "near k = (0.46, 0.36, −0.1)", "distance_to_the_next_valence_band_eV": 0.0}, "ground_state": {"method": "r²SCAN+rVV10", "program": "dft", "energy_above_hull_meV_per_atom": 407, "magnetic_order": "none"}, "notes_on_the_results": {"notes": ["Electrons, whose edge lies at the zone-boundary point k = (0.5, 0.5, −0.5): 0.89 mₑ along b, 30.1 at 12° from c and 79 at 12° from the normal to the bc plane, with a harmonic mean of 2.56. Their density-of-states mass, with all bands and valleys, is 9.89 mₑ. Two bands meet at the edge, to within 5 meV.", "Holes, whose edge lies at a point near k = (0.46, 0.36, −0.1): 7.97 mₑ along a, 9.71 along b and 110 normal to the ab plane, with a harmonic mean of 12.7. Their density-of-states mass, with all bands and valleys, is 15.6 mₑ. At the edge's own wavevector, the next band lies 0.05 eV lower. Among the states within 0.1 eV of the edge, that vertical distance falls to zero.", "The remaining notes are on the crystal's structure and ground state.", "Its volume ends 6% smaller than in the measured structure from which it began. The calculation leaves out thermal and zero-point expansion.", "In our tests on crystals of molecules, so narrow a gap in r²SCAN+rVV10 was typically 25 to 40% narrower than HSE06's, which may itself be too narrow."], "on_the_method": {"known_error": "We have no test on crystals of molecules or on bands as narrow as its holes', whose masses depend strongly on the functional, and whose real carriers often hop as small polarons."}}, "run_times": {"this_property": ["r²SCAN+rVV10 single point with band energies, 6 runs (24 atoms, 36 k-points): from 7 s (bands at 63 k-points) to 14 s (bands at 320 k-points) on 16 vCPUs (AMD EPYC), summing to 62 s.", "r²SCAN+rVV10 single point with band energies (24 atoms, 36 k-points, bands at 1 k-point): 9 s on 4 vCPUs (Intel Xeon).", "BoltzTraP2, band interpolation and Boltzmann transport (24 atoms, 4 bands, 712 irreducible k-points): 28 s on 4 vCPUs (AMD EPYC).", "Together these used 19 vCPU-minutes."]}}